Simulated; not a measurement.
{"formula": "CrF2", "space_group": "P2_1/c", "property": "magnetic ground state among collinear orders", "method": {"name": "r²SCAN+U (U = 1 eV on Cr)", "program": "dft", "known_error": "On oxides and halides with a U in our tests, it told rightly whether a magnet has a net moment or is an antiferromagnet in 158 of 184, missed measured ordered moments by 0.3 μB on average, and gave an order to 10 of 11 that really have none. Its competing phases and elements may have used one too. Put on one zero, their energies agreed within 0.13 meV per atom in nine of ten, but about one magnetic run in fifty ended in another state."}, "notes": ["The moments are spins alone, and a site's is that within a sphere whose radius is about 0.4 of its atom's shortest bond.", "In our tests on five chlorides and bromides, the gap in r²SCAN with a U was up to 1.5 eV too narrow. We have tested no fluoride, whose gap may be several eV too narrow."], "caution": "Some of these results are doubtful; see the notes after them.", "structure": {"cell": {"a": 3.57, "b": 4.679, "c": 5.533, "beta": 122.04}, "sites": [["Cr", "2a", 0, 0, 0], ["F", "4e", 0.2473, 0.1969, 0.7949]], "relaxed_in": "r²SCAN+U (U = 1 eV on Cr)", "starting_structure": "a measured one from the Crystallography Open Database"}, "values": {"magnetic_order": "ferromagnetic", "kind_of_order_is_decided_in_this_method": true, "net_moment_μB_per_formula_unit": 4.0, "magnetisation_T": 1.19, "site_moments_μB": {"Cr": 3.12}, "list_of_orders": [{"order": "parallel spins", "energy_meV_per_magnetic_atom": 0}, {"order": "spins opposed in none of the Cr–Cr pairs at 3.57 Å, 1/4 at 3.62 Å and half at 4.68 Å", "energy_meV_per_magnetic_atom": 1.3}, {"order": "spins opposed in none of the Cr–Cr pairs at 3.57 Å, half at 3.62 Å and none at 4.68 Å", "energy_meV_per_magnetic_atom": 2.4}, {"order": "spins opposed in none of the Cr–Cr pairs at 3.57 Å, half at 3.62 Å and all at 4.68 Å", "energy_meV_per_magnetic_atom": 2.4}, {"order": "spins opposed in all of the Cr–Cr pairs at 3.57 Å, all at 3.62 Å and none at 4.68 Å", "energy_meV_per_magnetic_atom": 7.5}]}, "measured": ["The measured magnetic order is antiferromagnetic, with the cell's two Cr moments opposed, at 4.2 K, by neutron diffraction, on a powder (Cable et al., Physical Review, 1960).", "The measured ordered moment of its Cr atoms is 3.6 ± 0.2 μB, at 1.9 K, by neutron diffraction, on a powder (Chatterji and Hansen, arXiv:1106.1349, 2011).", "A real order can be non-collinear, or repeat over a longer distance than any of the few arrangements that are calculated.", "An ordered moment that is measured by neutrons includes the orbital part, and in an antiferromagnet is lowered by zero-point fluctuations of the spins, while a calculated one is the spin within a sphere.", "Measured: ordered moment 3.96 μB (distorted rutile, for Cr).", "Measured: ordered moment 3.96 μB (for Cr, 4.2 K).", "Measured: ordered moment 3.6 μB (monoclinic distorted rutile, for Cr, neutron powder diffraction)."], "ground_state": {"method": "r²SCAN+U", "program": "dft", "energy_above_hull_meV_per_atom": 14}, "notes_on_the_results": {"notes": ["By their coarse meshes of k-points, the list's energies can be several meV off.", "The lowest calculated mixture of competing phases rests on the fitted energy of Cr, with which that metal's compounds are usually off by 0.1 eV for each of its atoms, and seldom by over 0.3. Alloys and other metal-rich compounds of Cr are left out in r²SCAN+U, and one of them might lower the mixture.", "This is the lowest state found from 11 collinear starts. The list's distances and energies, per Cr, are from rougher runs with fewer k-points, on the structure relaxed from parallel spins. With the two compared states relaxed and with the full k-points, the best other state of short period lies 2.3 meV per Cr higher. An order that turns over less often, as with two layers up and two down, lies closer to parallel spins, at +1.2 meV per Cr with the full k-points, but isn't counted as the best other state. The list leaves out further states, from +4.2 up.", "The electrons with a U may settle in several states, and this is the lowest that a search found in this cell."]}}